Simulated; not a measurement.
{"material": "amorphous Mg₀.₆Y₀.₄O₁.₀₃N₀.₁₁ on GaN", "family": "amorphous insulators on GaN and silicon carbide", "design": {"channel": "GaN", "host": "Mg", "guest": "Y", "share": 0.4, "nitrogen": 0.1}, "what": "one periodic stack of amorphous Mg₀.₆Y₀.₄O₁.₀₃N₀.₁₁ and GaN(0001), with two interfaces", "formula": "Ga120Mg34Y23H18N127O67", "method": "Quenched from the melt with the learned potential PET-MAD, and partly relaxed in r²SCAN with the channel's inner planes held. The barriers use this stack's line-up, HSE06 edges for the channel, and dielectric-dependent PBE0 edges for the vibrating glass. The channel is two mirrored halves, whose backs are capped with hydrogen and face each other across a gap.", "check_against_measurements": {"summary": "Barriers for holes were compared with 18 photoemission values from three groups, mostly of simple oxides on GaN. A change of insulator within one group's values was 0.63 eV off, against 1.03 eV for predicting no change, but among the metal oxides alone it was hardly better than predicting no change. Barriers for electrons failed the same check (1.6 eV off, no better than no change), and oxynitrides, the interface's own dipole and the other properties are unchecked.", "properties": {"barrier for holes": {"bar": "missed, with an error in a change of 0.63 eV, where 0.5 was allowed and predicting no change gives 1.03", "least_change_taken_as_resolved": "0.65 eV"}}, "failed": {"barrier for electrons": "an error in a change of 1.63 eV, against a bar of 0.50 and 1.60 for predicting no change"}}, "known_limit": "Against 12 measured cases on GaN and SiC, ten of this method's conduction edges were within about 0.8 eV, as often high as low. MgO's was about 3 eV too low, and that of an oxide of Al and Ti 1.5 eV too high. So a change in the barrier for electrons between insulators was no better than predicting none.", "caveats": ["By our own rule, a cell is partly crystallised if its cations' strongest Bragg peak is over half a perfect crystal's. Glassy ones have 0.15 to 0.4 of it, and some lie between.", "The hybrid's gaps of these glasses can miss those of real films by about 2 eV either way. Silica's is 9.9 eV against a measured 8.9 (Afanas'ev and Stesmans, 2000), and MgO's barriers on GaN are 2.3 eV for holes and 0.1 for electrons, against a measured 1.2 and 2.8 (Supardan and colleagues, 2019)."], "why_null": "On GaN, this method put the conduction edge about 3 eV too low for MgO, and 1.5 eV too high for an oxide of Al and Ti, so it gives no barrier for electrons for insulators like those.", "against_photoemission": "This very pair wasn't compared. In the check's MgO on GaN, the insulator's conduction edge over the channel's valence edge is 2.91 eV below one group's measured value, and the barrier for holes is 1.12 eV above one group's measured value. Nitrogen moves the valence edge, and this design may miss by another amount.", "quench_ps": 13.8, "partly_crystallised": false, "strongest_bragg_peak_of_the_cations": 0.36, "barriers_ev": {"electrons": null, "holes": 0.701}, "r2scan_gap_at_one_k_point_ev": 2.179, "largest_force_left_ev_angstrom": 0.094, "structure_from_learned_potential": {"lattice_angstrom": [[9.567, 5.524, 0.0], [-9.567, 5.524, 0.0], [0.0, 0.0, 47.265]], "sites_fractional": [["Ga", 0.0037, 0.4981, 0.5934], ["Ga", 0.1684, 0.8318, 0.5925], ["Ga", 0.001, 0.0026, 0.5929], ["Ga", 0.1664, 0.3317, 0.591], ["Ga", 0.3385, 0.6719, 0.5918], ["Ga", 0.3351, 0.1672, 0.5932], ["Ga", 0.5024, 0.5003, 0.5955], ["Ga", 0.6728, 0.8368, 0.5961], ["Ga", 0.504, 0.0068, 0.5945], ["Ga", 0.668, 0.3324, 0.5948], ["Ga", 0.8308, 0.663, 0.5946], ["Ga", 0.8377, 0.1672, 0.5945], ["N", 0.1677, 0.6657, 0.5796], ["N", 0.3351, 0.9998, 0.5801], ["N", 0.1692, 0.1657, 0.5791], ["N", 0.3364, 0.5022, 0.5799], ["N", 0.5055, 0.8402, 0.5806], ["N", 0.503, 0.3337, 0.5805], ["N", 0.668, 0.6669, 0.5806], ["N", 0.8357, 0.0021, 0.5797], ["N", 0.6707, 0.1688, 0.5807], ["N", 0.8352, 0.4991, 0.5811], ["N", 0.999, 0.8314, 0.5811], ["N", 0.0, 0.3329, 0.5791], ["Ga", 0.1666, 0.6662, 0.5383], ["Ga", 0.3342, 0.0002, 0.5387], ["Ga", 0.167, 0.1661, 0.5381], ["Ga", 0.3345, 0.5004, 0.5387], ["Ga", 0.5018, 0.835, 0.5391], ["Ga", 0.5008, 0.3339, 0.5391], ["Ga", 0.6666, 0.6669, 0.5394], ["Ga", 0.8331, 0.0001, 0.5388], ["Ga", 0.6674, 0.167, 0.5391], ["Ga", 0.8333, 0.4999, 0.5392], ["Ga", 0.9992, 0.8329, 0.539], ["Ga", 0.9992, 0.3329, 0.5383], ["N", 0.0, 0.5, 0.5251], ["N", 0.1667, 0.8333, 0.5251], ["N", 0.0, 0.0, 0.5251], ["N", 0.1667, 0.3333, 0.5251], ["N", 0.3333, 0.6667, 0.5251], ["N", 0.3333, 0.1667, 0.5251], ["N", 0.5, 0.5, 0.5251], ["N", 0.6667, 0.8333, 0.5251], ["N", 0.5, 0.0, 0.5251], ["N", 0.6667, 0.3333, 0.5251], ["N", 0.8333, 0.6667, 0.5251], ["N", 0.8333, 0.1667, 0.5251], ["Ga", 0.0, 0.5, 0.4837], ["Ga", 0.1667, 0.8333, 0.4837], ["Ga", 0.0, 0.0, 0.4837], ["Ga", 0.1667, 0.3333, 0.4837], ["Ga", 0.3333, 0.6667, 0.4837], ["Ga", 0.3333, 0.1667, 0.4837], ["Ga", 0.5, 0.5, 0.4837], ["Ga", 0.6667, 0.8333, 0.4837], ["Ga", 0.5, 0.0, 0.4837], ["Ga", 0.6667, 0.3333, 0.4837], ["Ga", 0.8333, 0.6667, 0.4837], ["Ga", 0.8333, 0.1667, 0.4837], ["N", 0.1667, 0.6667, 0.4702], ["N", 0.3333, 1.0, 0.4702], ["N", 0.1667, 0.1667, 0.4702], ["N", 0.3333, 0.5, 0.4702], ["N", 0.5, 0.8333, 0.4702], ["N", 0.5, 0.3333, 0.4702], ["N", 0.6667, 0.6667, 0.4702], ["N", 0.8333, 1.0, 0.4702], ["N", 0.6667, 0.1667, 0.4702], ["N", 0.8333, 0.5, 0.4702], ["N", 0.0, 0.8333, 0.4702], ["N", 1.0, 0.3333, 0.4702], ["Ga", 0.1667, 0.6667, 0.4288], ["Ga", 0.3333, 1.0, 0.4288], ["Ga", 0.1667, 0.1667, 0.4288], ["Ga", 0.3333, 0.5, 0.4288], ["Ga", 0.5, 0.8333, 0.4288], ["Ga", 0.5, 0.3333, 0.4288], ["Ga", 0.6667, 0.6667, 0.4288], ["Ga", 0.8333, 1.0, 0.4288], ["Ga", 0.6667, 0.1667, 0.4288], ["Ga", 0.8333, 0.5, 0.4288], ["Ga", 0.0, 0.8333, 0.4288], ["Ga", 1.0, 0.3333, 0.4288], ["N", 0.0, 0.5, 0.4152], ["N", 0.1667, 0.8333, 0.4152], ["N", 0.0, 0.0, 0.4152], ["N", 0.1667, 0.3333, 0.4152], ["N", 0.3333, 0.6667, 0.4152], ["N", 0.3333, 0.1667, 0.4152], ["N", 0.5, 0.5, 0.4152], ["N", 0.6667, 0.8333, 0.4152], ["N", 0.5, 0.0, 0.4152], ["N", 0.6667, 0.3333, 0.4152], ["N", 0.8333, 0.6667, 0.4152], ["N", 0.8333, 0.1667, 0.4152], ["Ga", 0.0, 0.5, 0.3738], ["Ga", 0.1667, 0.8333, 0.3738], ["Ga", 0.0, 0.0, 0.3738], ["Ga", 0.1667, 0.3333, 0.3738], ["Ga", 0.3333, 0.6667, 0.3738], ["Ga", 0.3333, 0.1667, 0.3738], ["Ga", 0.5, 0.5, 0.3738], ["Ga", 0.6667, 0.8333, 0.3738], ["Ga", 0.5, 0.0, 0.3738], ["Ga", 0.6667, 0.3333, 0.3738], ["Ga", 0.8333, 0.6667, 0.3738], ["Ga", 0.8333, 0.1667, 0.3738], ["N", 0.1667, 0.6667, 0.3603], ["N", 0.3333, 1.0, 0.3603], ["N", 0.1667, 0.1667, 0.3603], ["N", 0.3333, 0.5, 0.3603], ["N", 0.5, 0.8333, 0.3603], ["N", 0.5, 0.3333, 0.3603], ["N", 0.6667, 0.6667, 0.3603], ["N", 0.8333, 1.0, 0.3603], ["N", 0.6667, 0.1667, 0.3603], ["N", 0.8333, 0.5, 0.3603], ["N", 0.0, 0.8333, 0.3603], ["N", 1.0, 0.3333, 0.3603], ["H", 0.3333, 1.0, 0.3387], ["H", 0.1667, 0.1667, 0.3387], ["H", 0.3333, 0.5, 0.3387], ["H", 0.5, 0.8333, 0.3387], ["H", 0.6667, 0.6667, 0.3387], ["H", 0.6667, 0.1667, 0.3387], ["H", 0.8333, 0.5, 0.3387], ["H", 0.0, 0.8333, 0.3387], ["H", 1.0, 0.3333, 0.3387], ["Ga", 0.0008, 0.5001, 0.0006], ["Ga", 0.1682, 0.8412, 0.9979], ["Ga", 0.001, 0.0015, 0.0021], ["Ga", 0.1674, 0.3328, 0.0007], ["Ga", 0.3304, 0.6669, 0.9978], ["Ga", 0.3387, 0.1699, 0.0002], ["Ga", 0.4988, 0.5015, 0.9985], ["Ga", 0.6657, 0.8326, 0.0006], ["Ga", 0.5014, 0.9972, 0.0001], ["Ga", 0.6697, 0.3335, 0.9993], ["Ga", 0.8327, 0.6663, 0.9998], ["Ga", 0.8341, 0.1673, 0.0019], ["N", 0.1653, 0.6704, 0.0131], ["N", 0.3378, 0.0035, 0.0134], ["N", 0.1708, 0.1678, 0.0139], ["N", 0.3335, 0.5004, 0.0131], ["N", 0.4989, 0.8314, 0.0137], ["N", 0.504, 0.3375, 0.0127], ["N", 0.665, 0.6652, 0.013], ["N", 0.8325, 0.9992, 0.0144], ["N", 0.6656, 0.1664, 0.0136], ["N", 0.8333, 0.4997, 0.0133], ["N", 0.9984, 0.833, 0.0138], ["N", 0.0021, 0.3342, 0.0141], ["Ga", 0.1671, 0.6677, 0.0542], ["Ga", 0.3336, 1.0, 0.0546], ["Ga", 0.1677, 0.1671, 0.0552], ["Ga", 0.3339, 0.5008, 0.0544], ["Ga", 0.4993, 0.8327, 0.0547], ["Ga", 0.5008, 0.3344, 0.0544], ["Ga", 0.6663, 0.6662, 0.0546], ["Ga", 0.833, 0.9994, 0.0554], ["Ga", 0.6659, 0.1666, 0.0549], ["Ga", 0.8334, 0.5, 0.0548], ["Ga", 0.0003, 0.8327, 0.0548], ["Ga", 0.0007, 0.334, 0.0553], ["N", 0.0, 0.5, 0.0685], ["N", 0.1667, 0.8333, 0.0685], ["N", 0.0, 0.0, 0.0685], ["N", 0.1667, 0.3333, 0.0685], ["N", 0.3333, 0.6667, 0.0685], ["N", 0.3333, 0.1667, 0.0685], ["N", 0.5, 0.5, 0.0685], ["N", 0.6667, 0.8333, 0.0685], ["N", 0.5, 0.0, 0.0685], ["N", 0.6667, 0.3333, 0.0685], ["N", 0.8333, 0.6667, 0.0685], ["N", 0.8333, 0.1667, 0.0685], ["Ga", 0.0, 0.5, 0.1099], ["Ga", 0.1667, 0.8333, 0.1099], ["Ga", 0.0, 0.0, 0.1099], ["Ga", 0.1667, 0.3333, 0.1099], ["Ga", 0.3333, 0.6667, 0.1099], ["Ga", 0.3333, 0.1667, 0.1099], ["Ga", 0.5, 0.5, 0.1099], ["Ga", 0.6667, 0.8333, 0.1099], ["Ga", 0.5, 0.0, 0.1099], ["Ga", 0.6667, 0.3333, 0.1099], ["Ga", 0.8333, 0.6667, 0.1099], ["Ga", 0.8333, 0.1667, 0.1099], ["N", 0.1667, 0.6667, 0.1234], ["N", 0.3333, 1.0, 0.1234], ["N", 0.1667, 0.1667, 0.1234], ["N", 0.3333, 0.5, 0.1234], ["N", 0.5, 0.8333, 0.1234], ["N", 0.5, 0.3333, 0.1234], ["N", 0.6667, 0.6667, 0.1234], ["N", 0.8333, 1.0, 0.1234], ["N", 0.6667, 0.1667, 0.1234], ["N", 0.8333, 0.5, 0.1234], ["N", 0.0, 0.8333, 0.1234], ["N", 1.0, 0.3333, 0.1234], ["Ga", 0.1667, 0.6667, 0.1648], ["Ga", 0.3333, 1.0, 0.1648], ["Ga", 0.1667, 0.1667, 0.1648], ["Ga", 0.3333, 0.5, 0.1648], ["Ga", 0.5, 0.8333, 0.1648], ["Ga", 0.5, 0.3333, 0.1648], ["Ga", 0.6667, 0.6667, 0.1648], ["Ga", 0.8333, 1.0, 0.1648], ["Ga", 0.6667, 0.1667, 0.1648], ["Ga", 0.8333, 0.5, 0.1648], ["Ga", 0.0, 0.8333, 0.1648], ["Ga", 1.0, 0.3333, 0.1648], ["N", 0.0, 0.5, 0.1784], ["N", 0.1667, 0.8333, 0.1784], ["N", 0.0, 0.0, 0.1784], ["N", 0.1667, 0.3333, 0.1784], ["N", 0.3333, 0.6667, 0.1784], ["N", 0.3333, 0.1667, 0.1784], ["N", 0.5, 0.5, 0.1784], ["N", 0.6667, 0.8333, 0.1784], ["N", 0.5, 0.0, 0.1784], ["N", 0.6667, 0.3333, 0.1784], ["N", 0.8333, 0.6667, 0.1784], ["N", 0.8333, 0.1667, 0.1784], ["Ga", 0.0, 0.5, 0.2198], ["Ga", 0.1667, 0.8333, 0.2198], ["Ga", 0.0, 0.0, 0.2198], ["Ga", 0.1667, 0.3333, 0.2198], ["Ga", 0.3333, 0.6667, 0.2198], ["Ga", 0.3333, 0.1667, 0.2198], ["Ga", 0.5, 0.5, 0.2198], ["Ga", 0.6667, 0.8333, 0.2198], ["Ga", 0.5, 0.0, 0.2198], ["Ga", 0.6667, 0.3333, 0.2198], ["Ga", 0.8333, 0.6667, 0.2198], ["Ga", 0.8333, 0.1667, 0.2198], ["N", 0.1667, 0.6667, 0.2333], ["N", 0.3333, 1.0, 0.2333], ["N", 0.1667, 0.1667, 0.2333], ["N", 0.3333, 0.5, 0.2333], ["N", 0.5, 0.8333, 0.2333], ["N", 0.5, 0.3333, 0.2333], ["N", 0.6667, 0.6667, 0.2333], ["N", 0.8333, 1.0, 0.2333], ["N", 0.6667, 0.1667, 0.2333], ["N", 0.8333, 0.5, 0.2333], ["N", 0.0, 0.8333, 0.2333], ["N", 1.0, 0.3333, 0.2333], ["H", 0.3333, 1.0, 0.2549], ["H", 0.1667, 0.1667, 0.2549], ["H", 0.3333, 0.5, 0.2549], ["H", 0.5, 0.8333, 0.2549], ["H", 0.6667, 0.6667, 0.2549], ["H", 0.6667, 0.1667, 0.2549], ["H", 0.8333, 0.5, 0.2549], ["H", 0.0, 0.8333, 0.2549], ["H", 1.0, 0.3333, 0.2549], ["Y", 0.3674, 0.474, 0.7051], ["Mg", 0.3015, 0.1011, 0.8873], ["Y", 0.6592, 0.6688, 0.6602], ["O", 0.6815, 0.03, 0.6846], ["Y", 0.8553, 0.5185, 0.9305], ["Y", 0.6439, 0.3367, 0.8762], ["O", 0.5431, 0.4454, 0.77], ["Mg", 0.1605, 0.6816, 0.9486], ["Y", 0.9998, 0.3234, 0.934], ["O", 0.6483, 0.4819, 0.9103], ["O", 0.0175, 0.43, 0.7388], ["O", 0.3013, 0.0276, 0.8514], ["O", 0.3834, 0.6065, 0.741], ["O", 0.1711, 0.8257, 0.632], ["O", 0.0878, 0.5197, 0.8445], ["O", 0.2167, 0.7546, 0.7433], ["Y", 0.1723, 0.656, 0.6601], ["Mg", 0.2006, 0.3086, 0.8815], ["O", 0.0682, 0.6509, 0.9113], ["Mg", 0.2434, 0.6748, 0.8221], ["O", 0.6734, 0.3306, 0.9595], ["Mg", 0.171, 0.1783, 0.6503], ["Mg", 0.1528, 0.1161, 0.7049], ["O", 0.849, 0.1763, 0.6337], ["Y", 0.9556, 0.0092, 0.7652], ["N", 0.4841, 0.135, 0.9038], ["Y", 0.6864, 0.1225, 0.729], ["Mg", 0.3174, 0.4956, 0.6428], ["O", 0.5309, 0.7401, 0.9068], ["Mg", 0.5615, 0.7775, 0.8653], ["O", 0.1967, 0.2703, 0.7341], ["Y", 0.494, 0.3285, 0.6592], ["O", 0.6734, 0.3294, 0.6349], ["O", 0.1962, 0.8037, 0.8024], ["Mg", 0.8878, 0.7734, 0.7182], ["Mg", 0.396, 0.7711, 0.7182], ["O", 0.6839, 0.2373, 0.7675], ["O", 0.8518, 0.1081, 0.9124], ["Mg", 0.8979, 0.4157, 0.8288], ["O", 0.8566, 0.5977, 0.7361], ["O", 0.0153, 0.6808, 0.6866], ["O", 0.1861, 0.9894, 0.6805], ["Mg", 0.9923, 0.8442, 0.9457], ["O", 0.016, 0.222, 0.8624], ["O", 0.8358, 0.3535, 0.6833], ["O", 0.8406, 0.8473, 0.685], ["Mg", 0.8875, 0.3573, 0.7709], ["N", 0.6853, 0.8482, 0.6351], ["O", 0.3252, 0.0948, 0.7794], ["Mg", 0.3213, 0.4972, 0.9439], ["O", 0.5817, 0.4921, 0.6971], ["O", 0.6676, 0.8372, 0.961], ["Y", 0.1307, 0.3424, 0.8225], ["O", 0.6146, 0.4027, 0.8335], ["Mg", 0.6581, 0.3823, 0.7929], ["O", 0.0081, 0.4913, 0.6331], ["Mg", 0.2045, 0.5613, 0.7566], ["O", 0.9552, 0.8381, 0.7911], ["O", 0.1253, 0.1629, 0.7965], ["Mg", 0.845, 0.4837, 0.6509], ["O", 0.8304, 0.6684, 0.9603], ["Mg", 0.8316, 0.1962, 0.8762], ["Y", 0.6714, 0.1605, 0.933], ["Mg", 0.0246, 0.2705, 0.7172], ["O", 0.5073, 0.9681, 0.8121], ["O", 0.1658, 0.1405, 0.9037], ["O", 0.506, 0.0332, 0.635], ["Mg", 0.1749, 0.1583, 0.9462], ["Y", 0.5172, 0.8617, 0.6561], ["O", 0.2508, 0.5401, 0.7956], ["Mg", 0.5083, 0.4951, 0.8355], ["O", 0.9265, 0.28, 0.8037], ["O", 0.9973, 0.4911, 0.9609], ["O", 0.4921, 0.4959, 0.958], ["O", 0.8354, 0.1637, 0.9633], ["Mg", 0.8549, 0.0215, 0.6562], ["O", 0.2051, 0.489, 0.6789], ["Mg", 0.9309, 0.5064, 0.7116], ["Y", 0.002, 0.8413, 0.6554], ["Y", 0.1899, 0.6042, 0.8843], ["O", 0.3408, 0.6766, 0.6314], ["O", 0.5052, 0.9906, 0.9597], ["N", 0.1706, 0.8607, 0.9585], ["Y", 0.5716, 0.7536, 0.7698], ["O", 0.1613, 0.3273, 0.6297], ["Y", 0.9389, 0.0056, 0.8823], ["Mg", 0.7058, 0.1852, 0.6555], ["O", 0.3666, 0.7613, 0.8578], ["Mg", 0.6983, 0.8764, 0.7096], ["O", 0.8309, 0.6462, 0.6353], ["O", 0.6156, 0.6944, 0.8341], ["Mg", 0.6582, 0.5418, 0.7366], ["N", 0.5434, 0.9124, 0.7452], ["O", 0.9699, 0.9149, 0.8458], ["O", 0.3068, 0.2776, 0.6821], ["Mg", 0.3533, 0.0154, 0.9447], ["O", 0.0087, 0.013, 0.6322], ["O", 0.3519, 0.1827, 0.9598], ["Y", 0.0095, 0.6985, 0.7723], ["O", 0.7352, 0.2438, 0.8463], ["O", 0.6959, 0.9864, 0.8596], ["Mg", 0.5194, 0.3439, 0.9417], ["Mg", 0.81, 0.8141, 0.8207], ["O", 0.3281, 0.157, 0.6324], ["O", 0.0205, 0.1721, 0.6807], ["Mg", 0.8371, 0.9948, 0.9455], ["Mg", 0.0159, 0.3252, 0.6548], ["O", 0.8664, 0.8519, 0.9165], ["Y", 0.6623, 0.6758, 0.9294], ["O", 0.0599, 0.9314, 0.7331], ["N", 0.3231, 0.6625, 0.9586], ["O", 0.1685, 0.3214, 0.9609], ["Y", 0.4713, 0.9888, 0.8566], ["O", 0.0041, 0.0128, 0.9628], ["O", 0.7214, 0.758, 0.74], ["O", 0.3302, 0.8418, 0.6851], ["O", 0.7641, 0.9251, 0.7929], ["O", 0.8742, 0.5013, 0.7943], ["Mg", 0.3198, 0.9914, 0.6517], ["Mg", 0.4949, 0.8156, 0.9434], ["Y", 0.384, 0.9403, 0.7747], ["Y", 0.3199, 0.2776, 0.7706], ["N", 0.8229, 0.3391, 0.9044], ["O", 0.3186, 0.3853, 0.8486], ["O", 0.518, 0.7181, 0.6897], ["O", 0.8668, 0.1053, 0.7364], ["Y", 0.7339, 0.0839, 0.8143], ["Mg", 0.1773, 0.8523, 0.7099], ["O", 0.2015, 0.4408, 0.9084], ["Y", 0.1524, 0.9813, 0.8176], ["N", 0.4927, 0.4921, 0.6353]]}, "structure_after_r2scan": {"lattice_angstrom": [[9.567, 5.524, 0.0], [-9.567, 5.524, 0.0], [0.0, 0.0, 47.265]], "sites_fractional": [["Ga", 0.0015, 0.4967, 0.5936], ["Ga", 0.1664, 0.8309, 0.5926], ["Ga", 0.9992, 0.0019, 0.5931], ["Ga", 0.1647, 0.3303, 0.5909], ["Ga", 0.3364, 0.6711, 0.5917], ["Ga", 0.3331, 0.1656, 0.5933], ["Ga", 0.5003, 0.4991, 0.5954], ["Ga", 0.6712, 0.8361, 0.5961], ["Ga", 0.502, 0.0062, 0.5945], ["Ga", 0.6665, 0.3313, 0.5946], ["Ga", 0.8291, 0.6616, 0.5945], ["Ga", 0.8359, 0.1662, 0.5946], ["N", 0.1655, 0.6645, 0.5796], ["N", 0.3333, 0.9987, 0.5801], ["N", 0.1678, 0.1646, 0.5791], ["N", 0.3345, 0.5014, 0.5799], ["N", 0.5035, 0.8393, 0.5807], ["N", 0.5014, 0.3325, 0.5805], ["N", 0.6665, 0.666, 0.5807], ["N", 0.8345, 0.0016, 0.5797], ["N", 0.6693, 0.1679, 0.5807], ["N", 0.8339, 0.4981, 0.581], ["N", 0.9973, 0.8307, 0.5811], ["N", 0.9985, 0.332, 0.5792], ["Ga", 0.1663, 0.666, 0.5384], ["Ga", 0.3339, 0.0001, 0.5387], ["Ga", 0.1668, 0.166, 0.5382], ["Ga", 0.3343, 0.5004, 0.5387], ["Ga", 0.5016, 0.8351, 0.5392], ["Ga", 0.5005, 0.3338, 0.5392], ["Ga", 0.6665, 0.6668, 0.5394], ["Ga", 0.833, 0.0002, 0.5389], ["Ga", 0.6672, 0.1669, 0.5392], ["Ga", 0.8331, 0.4997, 0.5392], ["Ga", 0.999, 0.8328, 0.5391], ["Ga", 0.999, 0.3328, 0.5384], ["N", 0.0, 0.5, 0.5251], ["N", 0.1667, 0.8333, 0.5251], ["N", 0.0, 0.0, 0.5251], ["N", 0.1667, 0.3333, 0.5251], ["N", 0.3333, 0.6667, 0.5251], ["N", 0.3333, 0.1667, 0.5251], ["N", 0.5, 0.5, 0.5251], ["N", 0.6667, 0.8333, 0.5251], ["N", 0.5, 0.0, 0.5251], ["N", 0.6667, 0.3333, 0.5251], ["N", 0.8333, 0.6667, 0.5251], ["N", 0.8333, 0.1667, 0.5251], ["Ga", 0.0, 0.5, 0.4837], ["Ga", 0.1667, 0.8333, 0.4837], ["Ga", 0.0, 0.0, 0.4837], ["Ga", 0.1667, 0.3333, 0.4837], ["Ga", 0.3333, 0.6667, 0.4837], ["Ga", 0.3333, 0.1667, 0.4837], ["Ga", 0.5, 0.5, 0.4837], ["Ga", 0.6667, 0.8333, 0.4837], ["Ga", 0.5, 0.0, 0.4837], ["Ga", 0.6667, 0.3333, 0.4837], ["Ga", 0.8333, 0.6667, 0.4837], ["Ga", 0.8333, 0.1667, 0.4837], ["N", 0.1667, 0.6667, 0.4702], ["N", 0.3333, 1.0, 0.4702], ["N", 0.1667, 0.1667, 0.4702], ["N", 0.3333, 0.5, 0.4702], ["N", 0.5, 0.8333, 0.4702], ["N", 0.5, 0.3333, 0.4702], ["N", 0.6667, 0.6667, 0.4702], ["N", 0.8333, 1.0, 0.4702], ["N", 0.6667, 0.1667, 0.4702], ["N", 0.8333, 0.5, 0.4702], ["N", 0.0, 0.8333, 0.4702], ["N", 1.0, 0.3333, 0.4702], ["Ga", 0.1667, 0.6667, 0.4288], ["Ga", 0.3333, 1.0, 0.4288], ["Ga", 0.1667, 0.1667, 0.4288], ["Ga", 0.3333, 0.5, 0.4288], ["Ga", 0.5, 0.8333, 0.4288], ["Ga", 0.5, 0.3333, 0.4288], ["Ga", 0.6667, 0.6667, 0.4288], ["Ga", 0.8333, 1.0, 0.4288], ["Ga", 0.6667, 0.1667, 0.4288], ["Ga", 0.8333, 0.5, 0.4288], ["Ga", 0.0, 0.8333, 0.4288], ["Ga", 1.0, 0.3333, 0.4288], ["N", 0.0, 0.5, 0.4152], ["N", 0.1667, 0.8333, 0.4152], ["N", 0.0, 0.0, 0.4152], ["N", 0.1667, 0.3333, 0.4152], ["N", 0.3333, 0.6667, 0.4152], ["N", 0.3333, 0.1667, 0.4152], ["N", 0.5, 0.5, 0.4152], ["N", 0.6667, 0.8333, 0.4152], ["N", 0.5, 0.0, 0.4152], ["N", 0.6667, 0.3333, 0.4152], ["N", 0.8333, 0.6667, 0.4152], ["N", 0.8333, 0.1667, 0.4152], ["Ga", 0.0, 0.5, 0.3738], ["Ga", 0.1667, 0.8333, 0.3738], ["Ga", 0.0, 0.0, 0.3738], ["Ga", 0.1667, 0.3333, 0.3738], ["Ga", 0.3333, 0.6667, 0.3738], ["Ga", 0.3333, 0.1667, 0.3738], ["Ga", 0.5, 0.5, 0.3738], ["Ga", 0.6667, 0.8333, 0.3738], ["Ga", 0.5, 0.0, 0.3738], ["Ga", 0.6667, 0.3333, 0.3738], ["Ga", 0.8333, 0.6667, 0.3738], ["Ga", 0.8333, 0.1667, 0.3738], ["N", 0.1667, 0.6667, 0.3603], ["N", 0.3333, 1.0, 0.3603], ["N", 0.1667, 0.1667, 0.3603], ["N", 0.3333, 0.5, 0.3603], ["N", 0.5, 0.8333, 0.3603], ["N", 0.5, 0.3333, 0.3603], ["N", 0.6667, 0.6667, 0.3603], ["N", 0.8333, 1.0, 0.3603], ["N", 0.6667, 0.1667, 0.3603], ["N", 0.8333, 0.5, 0.3603], ["N", 0.0, 0.8333, 0.3603], ["N", 1.0, 0.3333, 0.3603], ["H", 0.3333, 1.0, 0.3387], ["H", 0.1667, 0.1667, 0.3387], ["H", 0.3333, 0.5, 0.3387], ["H", 0.5, 0.8333, 0.3387], ["H", 0.6667, 0.6667, 0.3387], ["H", 0.6667, 0.1667, 0.3387], ["H", 0.8333, 0.5, 0.3387], ["H", 0.0, 0.8333, 0.3387], ["H", 1.0, 0.3333, 0.3387], ["Ga", 0.0002, 0.4996, 0.0005], ["Ga", 0.168, 0.8413, 0.9976], ["Ga", 0.0005, 0.0014, 0.0021], ["Ga", 0.1669, 0.3325, 0.0007], ["Ga", 0.3302, 0.6669, 0.9978], ["Ga", 0.3388, 0.1701, 0.0003], ["Ga", 0.4987, 0.501, 0.9984], ["Ga", 0.6656, 0.8326, 0.0006], ["Ga", 0.5016, 0.9972, 0.0], ["Ga", 0.6696, 0.3336, 0.9992], ["Ga", 0.8323, 0.6657, 0.9997], ["Ga", 0.834, 0.1674, 0.0017], ["N", 0.1649, 0.6701, 0.013], ["N", 0.3379, 0.0036, 0.0133], ["N", 0.1706, 0.1675, 0.0138], ["N", 0.3336, 0.5001, 0.013], ["N", 0.4993, 0.8318, 0.0137], ["N", 0.5043, 0.3376, 0.0127], ["N", 0.665, 0.665, 0.0129], ["N", 0.8324, 0.9994, 0.0143], ["N", 0.6659, 0.1667, 0.0135], ["N", 0.8332, 0.4996, 0.0132], ["N", 0.998, 0.8328, 0.0137], ["N", 0.0018, 0.3342, 0.0141], ["Ga", 0.1669, 0.6677, 0.0541], ["Ga", 0.3337, 0.9999, 0.0546], ["Ga", 0.1677, 0.1671, 0.0552], ["Ga", 0.3339, 0.5008, 0.0544], ["Ga", 0.4993, 0.8328, 0.0547], ["Ga", 0.5009, 0.3344, 0.0544], ["Ga", 0.6663, 0.6661, 0.0545], ["Ga", 0.8328, 0.9995, 0.0553], ["Ga", 0.6658, 0.1666, 0.0549], ["Ga", 0.8334, 0.5001, 0.0547], ["Ga", 0.0001, 0.8326, 0.0547], ["Ga", 0.0007, 0.334, 0.0552], ["N", 0.0, 0.5, 0.0685], ["N", 0.1667, 0.8333, 0.0685], ["N", 0.0, 0.0, 0.0685], ["N", 0.1667, 0.3333, 0.0685], ["N", 0.3333, 0.6667, 0.0685], ["N", 0.3333, 0.1667, 0.0685], ["N", 0.5, 0.5, 0.0685], ["N", 0.6667, 0.8333, 0.0685], ["N", 0.5, 0.0, 0.0685], ["N", 0.6667, 0.3333, 0.0685], ["N", 0.8333, 0.6667, 0.0685], ["N", 0.8333, 0.1667, 0.0685], ["Ga", 0.0, 0.5, 0.1099], ["Ga", 0.1667, 0.8333, 0.1099], ["Ga", 0.0, 0.0, 0.1099], ["Ga", 0.1667, 0.3333, 0.1099], ["Ga", 0.3333, 0.6667, 0.1099], ["Ga", 0.3333, 0.1667, 0.1099], ["Ga", 0.5, 0.5, 0.1099], ["Ga", 0.6667, 0.8333, 0.1099], ["Ga", 0.5, 0.0, 0.1099], ["Ga", 0.6667, 0.3333, 0.1099], ["Ga", 0.8333, 0.6667, 0.1099], ["Ga", 0.8333, 0.1667, 0.1099], ["N", 0.1667, 0.6667, 0.1234], ["N", 0.3333, 1.0, 0.1234], ["N", 0.1667, 0.1667, 0.1234], ["N", 0.3333, 0.5, 0.1234], ["N", 0.5, 0.8333, 0.1234], ["N", 0.5, 0.3333, 0.1234], ["N", 0.6667, 0.6667, 0.1234], ["N", 0.8333, 1.0, 0.1234], ["N", 0.6667, 0.1667, 0.1234], ["N", 0.8333, 0.5, 0.1234], ["N", 0.0, 0.8333, 0.1234], ["N", 1.0, 0.3333, 0.1234], ["Ga", 0.1667, 0.6667, 0.1648], ["Ga", 0.3333, 1.0, 0.1648], ["Ga", 0.1667, 0.1667, 0.1648], ["Ga", 0.3333, 0.5, 0.1648], ["Ga", 0.5, 0.8333, 0.1648], ["Ga", 0.5, 0.3333, 0.1648], ["Ga", 0.6667, 0.6667, 0.1648], ["Ga", 0.8333, 1.0, 0.1648], ["Ga", 0.6667, 0.1667, 0.1648], ["Ga", 0.8333, 0.5, 0.1648], ["Ga", 0.0, 0.8333, 0.1648], ["Ga", 1.0, 0.3333, 0.1648], ["N", 0.0, 0.5, 0.1784], ["N", 0.1667, 0.8333, 0.1784], ["N", 0.0, 0.0, 0.1784], ["N", 0.1667, 0.3333, 0.1784], ["N", 0.3333, 0.6667, 0.1784], ["N", 0.3333, 0.1667, 0.1784], ["N", 0.5, 0.5, 0.1784], ["N", 0.6667, 0.8333, 0.1784], ["N", 0.5, 0.0, 0.1784], ["N", 0.6667, 0.3333, 0.1784], ["N", 0.8333, 0.6667, 0.1784], ["N", 0.8333, 0.1667, 0.1784], ["Ga", 0.0, 0.5, 0.2198], ["Ga", 0.1667, 0.8333, 0.2198], ["Ga", 0.0, 0.0, 0.2198], ["Ga", 0.1667, 0.3333, 0.2198], ["Ga", 0.3333, 0.6667, 0.2198], ["Ga", 0.3333, 0.1667, 0.2198], ["Ga", 0.5, 0.5, 0.2198], ["Ga", 0.6667, 0.8333, 0.2198], ["Ga", 0.5, 0.0, 0.2198], ["Ga", 0.6667, 0.3333, 0.2198], ["Ga", 0.8333, 0.6667, 0.2198], ["Ga", 0.8333, 0.1667, 0.2198], ["N", 0.1667, 0.6667, 0.2333], ["N", 0.3333, 1.0, 0.2333], ["N", 0.1667, 0.1667, 0.2333], ["N", 0.3333, 0.5, 0.2333], ["N", 0.5, 0.8333, 0.2333], ["N", 0.5, 0.3333, 0.2333], ["N", 0.6667, 0.6667, 0.2333], ["N", 0.8333, 1.0, 0.2333], ["N", 0.6667, 0.1667, 0.2333], ["N", 0.8333, 0.5, 0.2333], ["N", 0.0, 0.8333, 0.2333], ["N", 1.0, 0.3333, 0.2333], ["H", 0.3333, 1.0, 0.2549], ["H", 0.1667, 0.1667, 0.2549], ["H", 0.3333, 0.5, 0.2549], ["H", 0.5, 0.8333, 0.2549], ["H", 0.6667, 0.6667, 0.2549], ["H", 0.6667, 0.1667, 0.2549], ["H", 0.8333, 0.5, 0.2549], ["H", 0.0, 0.8333, 0.2549], ["H", 1.0, 0.3333, 0.2549], ["Y", 0.3643, 0.4726, 0.705], ["Mg", 0.298, 0.0969, 0.8878], ["Y", 0.6558, 0.6672, 0.6601], ["O", 0.6795, 0.0273, 0.6845], ["Y", 0.854, 0.5175, 0.93], ["Y", 0.6398, 0.3361, 0.876], ["O", 0.5402, 0.4429, 0.7696], ["Mg", 0.1591, 0.6803, 0.9484], ["Y", 0.9984, 0.3226, 0.9335], ["O", 0.6465, 0.4819, 0.91], ["O", 0.0145, 0.4329, 0.7386], ["O", 0.2999, 0.031, 0.8513], ["O", 0.3784, 0.6053, 0.7407], ["O", 0.1669, 0.8238, 0.632], ["O", 0.086, 0.5199, 0.8444], ["O", 0.2121, 0.7541, 0.7431], ["Y", 0.168, 0.654, 0.6601], ["Mg", 0.1985, 0.3079, 0.8815], ["O", 0.068, 0.6465, 0.911], ["Mg", 0.2405, 0.6771, 0.8221], ["O", 0.6728, 0.3305, 0.9594], ["Mg", 0.1682, 0.1755, 0.6506], ["Mg", 0.1477, 0.1148, 0.7051], ["O", 0.8461, 0.1752, 0.6338], ["Y", 0.956, 0.015, 0.7656], ["N", 0.4815, 0.1376, 0.9047], ["Y", 0.6854, 0.1232, 0.7288], ["Mg", 0.3137, 0.4944, 0.6427], ["O", 0.532, 0.7421, 0.9066], ["Mg", 0.5599, 0.7805, 0.8649], ["O", 0.1942, 0.2715, 0.7341], ["Y", 0.491, 0.3274, 0.6589], ["O", 0.6708, 0.3284, 0.6347], ["O", 0.1923, 0.8048, 0.8023], ["Mg", 0.8823, 0.7764, 0.7189], ["Mg", 0.3901, 0.7693, 0.7179], ["O", 0.6812, 0.2347, 0.768], ["O", 0.8495, 0.1073, 0.9119], ["Mg", 0.8962, 0.4161, 0.8286], ["O", 0.8536, 0.6003, 0.7361], ["O", 0.01, 0.6771, 0.6862], ["O", 0.1802, 0.9877, 0.6804], ["Mg", 0.9902, 0.8434, 0.9457], ["O", 0.0147, 0.2225, 0.8623], ["O", 0.8234, 0.3498, 0.6841], ["O", 0.8352, 0.8454, 0.6851], ["Mg", 0.8848, 0.357, 0.7708], ["N", 0.6828, 0.8469, 0.6351], ["O", 0.3206, 0.0928, 0.7782], ["Mg", 0.319, 0.4944, 0.9441], ["O", 0.579, 0.4906, 0.6968], ["O", 0.6667, 0.8363, 0.961], ["Y", 0.1297, 0.3457, 0.8224], ["O", 0.6071, 0.4017, 0.8334], ["Mg", 0.655, 0.3828, 0.7931], ["O", 0.0032, 0.4879, 0.6334], ["Mg", 0.2009, 0.5622, 0.7565], ["O", 0.9528, 0.8401, 0.7908], ["O", 0.1272, 0.1662, 0.7968], ["Mg", 0.8408, 0.4817, 0.6514], ["O", 0.829, 0.6671, 0.9602], ["Mg", 0.8279, 0.1945, 0.8754], ["Y", 0.6704, 0.1599, 0.9329], ["Mg", 0.0237, 0.2738, 0.7174], ["O", 0.5018, 0.9634, 0.8109], ["O", 0.1636, 0.1394, 0.9038], ["O", 0.5026, 0.0314, 0.6348], ["Mg", 0.1743, 0.1575, 0.9464], ["Y", 0.5132, 0.8598, 0.6559], ["O", 0.2487, 0.5441, 0.7955], ["Mg", 0.5063, 0.4991, 0.8359], ["O", 0.9258, 0.2808, 0.8035], ["O", 0.9953, 0.4899, 0.9608], ["O", 0.4913, 0.4942, 0.9578], ["O", 0.8352, 0.1638, 0.963], ["Mg", 0.8502, 0.0199, 0.6569], ["O", 0.2004, 0.4862, 0.6787], ["Mg", 0.9232, 0.5053, 0.7117], ["Y", 0.9969, 0.8389, 0.6555], ["Y", 0.1909, 0.6026, 0.8839], ["O", 0.3365, 0.6749, 0.6313], ["O", 0.5047, 0.9899, 0.9597], ["N", 0.1697, 0.8604, 0.9581], ["Y", 0.5672, 0.7554, 0.7702], ["O", 0.1595, 0.3249, 0.6296], ["Y", 0.9385, 0.006, 0.8822], ["Mg", 0.7023, 0.1837, 0.6556], ["O", 0.3644, 0.764, 0.8577], ["Mg", 0.687, 0.8694, 0.7096], ["O", 0.827, 0.6438, 0.6351], ["O", 0.6136, 0.6978, 0.8335], ["Mg", 0.6548, 0.5421, 0.7365], ["N", 0.5417, 0.9117, 0.7442], ["O", 0.968, 0.9166, 0.8456], ["O", 0.3049, 0.2751, 0.6824], ["Mg", 0.3533, 0.0155, 0.9448], ["O", 0.0057, 0.0117, 0.6323], ["O", 0.3514, 0.1822, 0.96], ["Y", 0.0054, 0.6988, 0.7726], ["O", 0.7311, 0.2442, 0.8456], ["O", 0.6904, 0.9884, 0.8586], ["Mg", 0.5183, 0.3414, 0.941], ["Mg", 0.8081, 0.8176, 0.8204], ["O", 0.3253, 0.1551, 0.6324], ["O", 0.0173, 0.1718, 0.681], ["Mg", 0.8357, 0.9939, 0.9451], ["Mg", 0.0147, 0.3226, 0.6545], ["O", 0.8653, 0.8513, 0.9163], ["Y", 0.6611, 0.6748, 0.9293], ["O", 0.0552, 0.9342, 0.7329], ["N", 0.3219, 0.6611, 0.9586], ["O", 0.1658, 0.3195, 0.961], ["Y", 0.4704, 0.9904, 0.8553], ["O", 0.0026, 0.0118, 0.9628], ["O", 0.7134, 0.7549, 0.7399], ["O", 0.3259, 0.8414, 0.6848], ["O", 0.7623, 0.9274, 0.7925], ["O", 0.8706, 0.5011, 0.7942], ["Mg", 0.3157, 0.989, 0.6519], ["Mg", 0.4939, 0.8143, 0.9433], ["Y", 0.3786, 0.9384, 0.7739], ["Y", 0.3182, 0.2774, 0.7702], ["N", 0.8178, 0.3371, 0.9038], ["O", 0.3167, 0.3939, 0.8492], ["O", 0.5114, 0.7144, 0.6891], ["O", 0.8681, 0.1139, 0.7377], ["Y", 0.7292, 0.086, 0.8129], ["Mg", 0.1715, 0.8503, 0.7097], ["O", 0.2009, 0.4395, 0.9086], ["Y", 0.1506, 0.9817, 0.8175], ["N", 0.4892, 0.4912, 0.6352]]}, "definitions": "The barrier for holes is the channel's valence edge less the insulator's, and that for electrons is the insulator's conduction edge less the channel's. By our own rule, the glass's valence edge passes over one filled level for every 20 anions, which in oxides usually puts it 0.2 to 0.7 eV under the highest, and with nitrogen can put it further. Its conduction edge passes over up to as many empty levels that are spread over fewer than ten atoms.", "run_times": ["r²SCAN and HSE06 on the channel's crystal (4 atoms): 11 s on 16 vCPUs (Intel Xeon).", "melt, quench and vibrations of the glass with PET-MAD, 6 runs (118 atoms): 2,287 to 2,419 s each on 4 vCPUs (AMD EPYC).", "r²SCAN relaxation of the glass in the DFT code, 6 runs (118 atoms): 241 to 611 s each on 16 vCPUs (Intel Xeon).", "levels of the glass in the DFT code, once with HSE06 and twice with dielectric-dependent PBE0, 6 runs (118 atoms): 428 to 730 s each on 16 vCPUs (Intel Xeon).", "melt and quench of the insulator on the channel with PET-MAD, 10 runs (299 atoms): 1,150 to 1,683 s each on 16 vCPUs (AMD EPYC).", "r²SCAN relaxation of the stack in the DFT code, 10 runs (389 atoms): 443 to 1,243 s each on 16 vCPUs (Intel Xeon)."]}